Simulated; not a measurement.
{"formula": "VO2", "space_group": "P4/ncc", "property": "a calculation that gave no result", "of": {"calculation": "the electrons' response", "settings": {"functional": "hse06"}}, "method": {"name": "the electrons' response in HSE06, for the crystal as relaxed in r²SCAN+U (U = 1 eV on V)", "program": "dft"}, "notes": ["The remaining notes are on the crystal's structure and ground state.", "r²SCAN+U can choose the wrong magnetic order, or give one to a crystal that really has none.", "A U can give moments to a compound with one d electron that really has none, as it does the metal SrVO₃, and VO₂, whose ions really pair."], "caution": "The crystal's structure or ground state is in some doubt; see the notes after the results.", "structure": {"origin_choice": 2, "cell": {"a": 8.463, "c": 7.63}, "sites": [["V", "16g", 0.0475, 0.7272, 0.1256], ["O", "16g", 0.0905, 0.0889, 0.3757], ["O", "16g", 0.0981, 0.744, 0.3756]], "relaxed_in": "r²SCAN+U (U = 1 eV on V)", "starting_structure": "a calculated one from the Materials Project"}, "ground_state": {"method": "r²SCAN+U", "program": "dft", "energy_above_hull_meV_per_atom": 15, "magnetic_order": "antiferromagnetic"}, "notes_on_the_results": {"notes": ["It was stopped before it finished.", "The remaining notes are on the crystal's structure and ground state.", "The crystal lies 15 meV per atom above another structure of this formula, one from our own calculations in space group P2_1/c.", "Another structure of this formula, a measured one (COD 3000344) in space group P2_1/c, lies 6 meV per atom below the crystal."]}, "run_times": {"this_calculation": ["HSE06 single point (48 atoms, 3×3×3 k-mesh, spin-polarised): 12 min on 16 vCPUs (AMD EPYC).", "HSE06 DFPT permittivity and Born charges with their ground state, unfinished (48 atoms, 3×3×3 k-mesh, spin-polarised): 10 h on 32 vCPUs (AMD EPYC).", "Together these used 323 vCPU-hours."]}}